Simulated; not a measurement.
{"formula": "SrTiO3", "space_group": "Pm-3m", "property": "the cohesive energy, and the share of it that comes from correlation", "method": {"name": "AFQMC on cohesion, starting from the crystal as relaxed in r²SCAN", "program": "Our DFT code; VASP 6.6.1", "as_run": ["Our DFT code calculated the energy by auxiliary-field quantum Monte Carlo (AFQMC) for the structure that r²SCAN relaxed, in a supercell of 10 atoms at one k-point, with a basis made from PBEsol's orbitals. VASP carried it to the infinite crystal by the random-phase approximation (RPA) on Hartree–Fock orbitals."], "by_quantity": ["cohesive energy: AFQMC"], "in_general": "Auxiliary-field quantum Monte Carlo (AFQMC), without a constraint, in a supercell of up to 168 electrons, carried to the infinite crystal by Hartree–Fock and the random-phase approximation (RPA). It leaves out vibrations and spin–orbit coupling. Our DFT code does the random walk, with harder atomic datasets than a ground state's, at their own cutoff. VASP gives Hartree–Fock and the RPA. Our own scripts choose the supercells, extrapolate in the basis and the k-mesh, and add the parts.", "caveats": ["The error is judged from tests against measurements, the walk's noise and the supercell's shape."]}, "notes": ["Our DFT code calculated the energy by auxiliary-field quantum Monte Carlo (AFQMC) for the structure that r²SCAN relaxed, in a supercell of 10 atoms at one k-point, with a basis made from PBEsol's orbitals. VASP carried it to the infinite crystal by the random-phase approximation (RPA) on Hartree–Fock orbitals.", "The error is judged from tests against measurements, the walk's noise and the supercell's shape. Much of it cancels between two forms of one formula, whose corrections have differed by about 0.02 eV per atom in our runs. The walk had 195 orbitals, and was carried to a complete basis by walking with more for each electron in a cell of 5 atoms."], "caution": "Some of these results are doubtful; see the notes after them.", "values": {"cohesive_energy_by_AFQMC_in_eV_per_atom": 6.34, "correction_by_AFQMC_to_the_cohesive_energy_in_eV_per_atom": -0.11, "share_of_the_cohesive_energy_that_comes_from_correlation_in_%": 39}, "structure": {"cell": {"a": 3.907}, "sites": [["Sr", "1a", 0, 0, 0], ["Ti", "1b", 0.5, 0.5, 0.5], ["O", "3c", 0, 0.5, 0.5]], "relaxed_in": "r²SCAN", "starting_structure": "a measured one from the Crystallography Open Database"}, "notes_on_the_results": {"notes": ["Cohesive energy by AFQMC: 6.34 ± 0.08 eV per atom, from free atoms that are calculated in the same way, without zero-point motion.", "r²SCAN itself gives 6.45 eV per atom, so the correction by AFQMC is −0.11 ± 0.08.", "That correction is under twice its error, so it doesn't quite settle whether the two methods disagree.", "On the same structure, Hartree–Fock gives 3.89 eV per atom, and with the RPA's correlation on its orbitals it gives 5.79. The walk adds 0.55 to that, since the RPA overstates the free atoms' correlation more than the crystal's. So correlation gives 39 ± 1% of the cohesive energy.", "In the walk of a free atom of Ti, our DFT code warned that another state lies near, and the error allows 0.3 eV for each such atom."], "on_the_method": {"uncertainty_of_the_calculation": {"cohesive energy": "0.08 eV per atom"}}}, "run_times": {"this_calculation": ["Our DFT code, PBEsol ground state (5 atoms, 4×4×4 k-mesh): 1 s on 4 vCPUs (AMD EPYC).", "Our DFT code, free-projection AFQMC energy with its PBEsol orbitals, 2 runs (1 k-point): 8.0 min (10 atoms, 60 correlated electrons, 195 orbitals, statistical error of 1.6 meV per atom) and 15 min (5 atoms, 30 correlated electrons, 345 orbitals, statistical error of 2.1 meV per atom) on 32 vCPUs.", "Our DFT code, free-projection AFQMC energy with its PBEsol orbitals, 2 runs (5 atoms, 1 k-point, 30 correlated electrons): 53 s (98 orbitals, statistical error of 2.3 meV per atom) and 3.8 min (180 orbitals, statistical error of 1.5 meV per atom) on 16 vCPUs (AMD EPYC)."]}}